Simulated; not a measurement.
{"material": "amorphous SiO₂/largely crystalline HfO₂ with an oxide layer of 50% Ba and 50% Ga", "family": "dipole layers between amorphous silica and largely crystalline hafnia", "design": {"dopant": "Ga", "codopant": "Ba", "share": 50}, "added_cations_1e14_per_cm2": {"Ba": 3.63, "Ga": 3.63}, "method": "Learned potentials made this structure. NEP89 quenched the two films, and PET-MAD relaxed them, and then, with every mass set to 25 u, melted the middle of the stack at 5000 K, held it at 3200 K for 4.5 ps, cooled it to 1400 K in 9 ps and then to 100 K, and relaxed it. r²SCAN at 500 eV (PAW, Γ point, dipole correction) then relaxed it for up to 12 steps, towards 0.12 eV/Å. Atoms tagged 0 stayed where the potentials put them, and those tagged 2 moved as one body. The undoped stacks' and crystalline oxides' values were calculated beforehand in the DFT code, with the same PAW files. A threshold shift is the vacuum step of a blank, which is the same stack with a layer of HfO₂, less this stack's.", "check_against_measurements": "This method missed its check: for six elements, differences between mean shifts were 0.32 V off, where 0.25 was allowed and predicting no change gives 0.44. That supports a large change's direction, and not its size. The other quantities are unchecked. No measured shift was compared for Ba. No measured shift was compared for Ga.", "limits": "There is no silicon channel, gate metal or fixed charge, and the layer was put at the interface by hand. The potentials have no explicit long-range electrostatics. PET-MAD's energies favour large dipoles more than r²SCAN's do, so it probably exaggerates differences between layers. The slab's free faces can set its gap. The melt's height is fixed by an assumed volume for each oxide, which the added thickness mostly repeats.", "note": "This is one small glass. Its step scatters from glass to glass by 0.6 to 1.2 V, depending on the layer, so only the mean of many is a prediction. A state's shares are as the DFT code divides it among the atoms, and another division would give other shares.", "zero_of_the_shifts": "The blank only adds HfO₂ to HfO₂, which should shift nothing, yet its vacuum step lies 0.26 ± 0.05 V from that of the stack with no layer, for an unknown cause. So the zero of these shifts is unsure by about that much, and those from the blank were mostly more negative than the measured ones.", "threshold_shift_of_all_cells_V": {"mean": -0.695, "standard_error": 0.082, "cells": 128, "mean_from_the_stack_with_no_layer": -0.43}, "r2SCAN": {"vacuum_step_hafnia_less_silica_eV": -0.206, "slab_gap_eV": 3.475, "highest_filled_state_shares": {"Si": 0.0, "O": 0.95, "Hf": 0.05, "Ga": 0.0, "Ba": 0.0}, "lowest_empty_state_shares": {"Si": 0.06, "O": 0.6, "Hf": 0.04, "Ga": 0.25, "Ba": 0.06}, "threshold_shift_V": -0.646, "largest_force_left_eV_per_angstrom": 0.046, "dopants": {"Ba": {"effective_coordination_number": 5.5, "oxygen_bond_angstrom": 2.728, "share_of_its_oxygens_on_Si": 0.19, "share_of_its_oxygens_on_Hf": 0.71}, "Ga": {"effective_coordination_number": 3.41, "oxygen_bond_angstrom": 1.825, "share_of_its_oxygens_on_Si": 0.33, "share_of_its_oxygens_on_Hf": 0.5}}, "Si_O_Si_bridges": 45, "oxygens_on_one_Si": 6, "O_O_bonds": 0}, "structure_from_the_learned_potentials": {"cell_angstrom": [10.5, 10.5, 29.0], "elements": "Si O Si O O O O O O Si O O O O Si Si O Si O Si O O O O Si O Si Si O O Si O O Si Si Si O O O Si O Si O O O Si Si Si Si O O O O O O O O O O O Si Si O O Si O O Si O O O O O O O Hf Hf O O Hf O O O Hf O O Hf O Hf O O Hf O Hf O O Hf Hf O O Hf O O Hf O O O O Hf Hf Hf O O O O O Hf O Hf O O O O O O O O Hf Hf O O O Hf Hf Hf O O O O O O Hf Hf O Ga O Ba O O O O Ga Ba O Ga O O O Ba O Ga Ba", "tags": "000101000011010100011110011110011111011001010010000110010001110111100011112121111121212121212111112212112121222211122122222112111221221212221222111111111111111111", "positions_angstrom": [[9.522, 5.212, 6.35], [1.116, 10.161, 7.56], [8.882, 2.516, 6.343], [10.397, 0.462, 11.863], [2.77, 6.05, 5.518], [8.186, 3.1, 12.279], [8.828, 3.955, 5.566], [6.67, 3.954, 8.916], [2.35, 8.626, 5.635], [1.227, 9.735, 5.971], [1.546, 9.918, 13.844], [9.682, 5.29, 12.401], [7.623, 1.512, 6.076], [4.215, 8.366, 9.903], [9.323, 7.994, 6.29], [3.335, 4.542, 9.106], [2.025, 3.406, 5.255], [4.542, 7.228, 8.801], [2.175, 1.933, 7.306], [2.695, 0.019, 12.822], [8.195, 1.264, 10.46], [0.811, 1.619, 9.636], [2.252, 1.442, 12.062], [5.944, 7.46, 7.982], [6.15, 8.318, 6.602], [4.146, 0.333, 13.423], [9.524, 6.817, 11.877], [10.428, 8.163, 9.286], [2.852, 0.121, 9.303], [8.635, 5.38, 7.718], [1.447, 2.0, 5.848], [7.405, 9.436, 10.819], [5.941, 2.412, 10.872], [7.567, 8.913, 12.391], [9.414, 3.91, 11.59], [0.809, 1.606, 11.264], [1.71, 0.561, 5.128], [4.162, 3.137, 9.316], [6.186, 9.135, 13.226], [3.375, 7.465, 6.086], [9.518, 6.581, 5.507], [7.264, 1.907, 11.653], [7.717, 8.217, 6.182], [4.452, 5.743, 9.397], [3.365, 7.484, 7.711], [2.111, 4.739, 6.231], [2.816, 9.176, 10.05], [8.258, 4.146, 8.693], [6.875, 0.624, 7.242], [3.033, 4.495, 7.527], [9.944, 7.774, 7.796], [6.696, 1.096, 12.909], [0.275, 3.056, 11.78], [5.924, 9.937, 6.694], [8.842, 2.826, 7.941], [9.754, 9.566, 9.743], [4.935, 7.755, 5.631], [0.576, 4.932, 6.73], [10.242, 9.147, 5.601], [1.512, 8.306, 9.598], [8.317, 10.294, 9.74], [5.695, 2.721, 9.281], [5.98, 1.523, 8.234], [9.866, 7.028, 10.322], [5.725, 0.116, 13.805], [9.023, 4.291, 10.095], [8.737, 9.582, 13.32], [1.67, 0.915, 8.458], [10.326, 1.927, 5.971], [8.086, 10.448, 8.087], [2.227, 4.606, 10.216], [2.694, 9.406, 11.65], [5.076, 1.216, 20.174], [8.108, 8.632, 19.234], [1.443, 4.673, 23.868], [8.901, 10.335, 18.407], [8.448, 6.118, 22.338], [9.231, 9.473, 16.566], [8.457, 6.207, 20.21], [10.081, 7.68, 19.785], [7.566, 2.95, 15.289], [1.311, 1.01, 20.315], [6.691, 2.282, 21.862], [0.144, 2.526, 19.598], [1.436, 2.23, 23.805], [8.653, 3.324, 19.929], [3.192, 3.525, 23.444], [8.34, 0.8, 20.18], [6.693, 3.532, 23.448], [0.24, 4.438, 18.878], [4.946, 9.924, 23.864], [3.186, 0.897, 19.518], [10.19, 7.525, 21.847], [3.249, 7.537, 19.618], [6.895, 0.916, 17.842], [1.388, 6.776, 20.182], [8.375, 7.572, 16.563], [6.929, 2.114, 19.663], [6.696, 10.252, 22.051], [8.449, 9.93, 23.862], [5.277, 9.747, 17.033], [3.196, 4.996, 22.052], [2.601, 6.726, 17.856], [6.608, 7.311, 19.595], [10.192, 10.251, 22.041], [7.815, 6.282, 15.082], [3.191, 2.275, 21.856], [9.805, 6.775, 17.991], [4.946, 0.867, 22.342], [10.196, 8.779, 23.43], [1.444, 0.864, 22.33], [10.185, 2.279, 21.85], [2.83, 6.089, 13.692], [6.688, 8.457, 16.431], [9.954, 1.542, 18.023], [8.444, 2.237, 23.814], [4.946, 6.115, 22.341], [2.134, 4.397, 16.278], [3.197, 8.778, 23.434], [6.706, 7.53, 21.856], [3.2, 7.524, 21.852], [3.198, 10.248, 22.044], [4.94, 4.676, 23.872], [5.208, 8.444, 18.716], [0.06, 9.396, 19.026], [1.445, 7.482, 23.8], [2.225, 2.549, 18.647], [0.996, 5.581, 17.309], [8.603, 4.811, 18.596], [8.456, 7.486, 23.813], [6.695, 5.003, 22.059], [4.891, 6.347, 20.205], [8.444, 0.871, 22.336], [1.445, 6.11, 22.334], [2.885, 2.567, 16.731], [4.939, 2.233, 23.818], [3.851, 0.77, 17.583], [4.951, 7.483, 23.811], [8.445, 4.68, 23.869], [10.195, 4.997, 22.048], [4.746, 3.137, 16.179], [6.701, 8.78, 23.44], [10.191, 3.526, 23.44], [1.447, 9.924, 23.855], [8.176, 4.606, 15.472], [3.966, 8.771, 16.061], [1.652, 9.475, 16.76], [0.189, 7.618, 12.768], [6.913, 3.514, 18.136], [2.834, 9.428, 19.311], [9.491, 4.504, 16.699], [1.312, 6.77, 14.135], [9.706, 1.412, 15.29], [1.681, 1.525, 15.668], [6.343, 2.375, 16.598], [0.462, 6.919, 15.677], [5.929, 0.467, 15.354], [8.04, 7.356, 12.212], [4.653, 6.333, 16.048], [7.196, 6.277, 17.914], [0.008, 9.498, 12.908], [3.216, 4.017, 12.352]]}, "structure_after_r2SCAN": {"cell_angstrom": [10.5, 10.5, 29.0], "elements": "Si O Si O O O O O O Si O O O O Si Si O Si O Si O O O O Si O Si Si O O Si O O Si Si Si O O O Si O Si O O O Si Si Si Si O O O O O O O O O O O Si Si O O Si O O Si O O O O O O O Hf Hf O O Hf O O O Hf O O Hf O Hf O O Hf O Hf O O Hf Hf O O Hf O O Hf O O O O Hf Hf Hf O O O O O Hf O Hf O O O O O O O O Hf Hf O O O Hf Hf Hf O O O O O O Hf Hf O Ga O Ba O O O O Ga Ba O Ga O O O Ba O Ga Ba", "tags": "000101000011010100011110011110011111011001010010000110010001110111100011112121111121212121212111112212112121222211122122222112111221221212221222111111111111111111", "positions_angstrom": [[9.522, 5.212, 6.35], [1.116, 10.161, 7.56], [8.882, 2.516, 6.343], [10.31, 0.623, 11.926], [2.77, 6.05, 5.518], [8.245, 3.086, 12.235], [8.828, 3.955, 5.566], [6.67, 3.954, 8.916], [2.35, 8.626, 5.635], [1.227, 9.735, 5.971], [1.537, 9.901, 13.746], [9.642, 5.333, 12.398], [7.623, 1.512, 6.076], [4.227, 8.381, 9.884], [9.323, 7.994, 6.29], [3.334, 4.532, 9.122], [2.025, 3.406, 5.255], [4.542, 7.228, 8.801], [2.175, 1.933, 7.306], [2.674, 0.038, 12.735], [8.224, 1.274, 10.387], [0.784, 1.602, 9.62], [2.239, 1.454, 11.977], [5.944, 7.46, 7.982], [6.15, 8.318, 6.602], [4.152, 0.372, 13.232], [9.514, 6.85, 11.827], [10.44, 8.145, 9.285], [2.867, 0.122, 9.265], [8.635, 5.38, 7.718], [1.447, 2.0, 5.848], [7.356, 9.447, 10.74], [5.971, 2.419, 10.849], [7.518, 8.903, 12.307], [9.438, 3.957, 11.568], [0.79, 1.668, 11.248], [1.71, 0.561, 5.128], [4.16, 3.126, 9.283], [6.13, 9.137, 13.129], [3.375, 7.465, 6.086], [9.518, 6.581, 5.507], [7.312, 1.912, 11.587], [7.717, 8.217, 6.182], [4.449, 5.742, 9.38], [3.365, 7.484, 7.711], [2.111, 4.739, 6.231], [2.816, 9.172, 10.007], [8.258, 4.146, 8.693], [6.875, 0.624, 7.242], [3.033, 4.495, 7.527], [9.944, 7.774, 7.796], [6.772, 1.057, 12.809], [0.325, 3.15, 11.739], [5.924, 9.937, 6.694], [8.842, 2.826, 7.941], [9.767, 9.545, 9.784], [4.935, 7.755, 5.631], [0.576, 4.932, 6.73], [10.242, 9.147, 5.601], [1.528, 8.29, 9.539], [8.329, 10.288, 9.723], [5.69, 2.725, 9.274], [5.98, 1.523, 8.234], [9.881, 6.974, 10.265], [5.707, 0.147, 13.664], [9.034, 4.315, 10.077], [8.679, 9.567, 13.224], [1.67, 0.915, 8.458], [10.326, 1.927, 5.971], [8.086, 10.448, 8.087], [2.244, 4.586, 10.244], [2.642, 9.407, 11.586], [4.936, 1.54, 19.86], [7.938, 8.861, 18.64], [1.304, 5.012, 23.553], [8.747, 10.677, 18.108], [8.309, 6.457, 22.023], [9.075, 9.839, 16.25], [8.331, 6.542, 19.898], [9.957, 7.958, 19.466], [7.345, 3.346, 14.965], [1.167, 1.333, 20.0], [6.552, 2.622, 21.547], [0.011, 2.847, 19.28], [1.298, 2.569, 23.49], [8.513, 3.625, 19.586], [3.053, 3.864, 23.129], [8.176, 1.098, 19.866], [6.554, 3.871, 23.133], [0.121, 4.756, 18.597], [4.807, 10.263, 23.549], [3.037, 1.248, 19.224], [10.051, 7.864, 21.532], [3.153, 7.878, 19.326], [6.765, 1.245, 17.553], [1.254, 7.106, 19.832], [8.173, 7.983, 16.396], [6.769, 2.441, 19.354], [6.557, 10.591, 21.736], [8.31, 10.269, 23.547], [5.082, 10.052, 16.821], [3.057, 5.335, 21.737], [2.586, 6.985, 17.599], [6.471, 7.581, 19.308], [10.054, 10.59, 21.726], [7.802, 6.669, 14.883], [3.052, 2.614, 21.542], [9.699, 7.033, 17.661], [4.807, 1.206, 22.027], [10.057, 9.118, 23.115], [1.305, 1.203, 22.015], [10.046, 2.618, 21.536], [2.965, 6.355, 13.504], [6.438, 8.719, 16.162], [9.843, 1.845, 17.699], [8.305, 2.576, 23.499], [4.807, 6.454, 22.026], [1.981, 4.685, 15.951], [3.059, 9.117, 23.12], [6.567, 7.87, 21.541], [3.061, 7.863, 21.537], [3.059, 10.587, 21.729], [4.801, 5.015, 23.557], [5.066, 8.764, 18.497], [-0.128, 9.709, 18.772], [1.307, 7.821, 23.485], [2.063, 2.863, 18.312], [0.958, 5.907, 17.061], [8.49, 5.113, 18.265], [8.317, 7.826, 23.498], [6.556, 5.342, 21.744], [4.76, 6.638, 19.899], [8.305, 1.21, 22.021], [1.306, 6.449, 22.019], [2.736, 2.854, 16.393], [4.8, 2.572, 23.503], [3.707, 1.122, 17.285], [4.812, 7.822, 23.496], [8.306, 5.02, 23.554], [10.056, 5.336, 21.733], [4.578, 3.391, 15.761], [6.562, 9.119, 23.125], [10.053, 3.866, 23.125], [1.308, 10.263, 23.54], [8.052, 4.962, 15.205], [3.783, 9.098, 15.823], [1.468, 9.794, 16.533], [0.18, 7.712, 12.63], [6.729, 3.829, 17.819], [2.708, 9.767, 18.983], [9.368, 4.706, 16.399], [1.484, 7.101, 13.964], [9.536, 1.819, 15.019], [1.584, 1.842, 15.24], [6.186, 2.706, 16.298], [0.601, 7.274, 15.472], [5.851, 0.665, 15.165], [8.003, 7.356, 12.08], [4.627, 6.668, 15.789], [7.02, 6.525, 17.641], [-0.056, 9.578, 12.851], [3.137, 4.068, 12.528]]}, "run_times": ["melt and quench of 2 cells with the learned potential PET-MAD, 64 runs (162 atoms): 2,363 to 5,085 s each on 4 vCPUs (AMD EPYC, Intel Xeon).", "r²SCAN relaxation, 128 runs (162 atoms): 105 to 721 s each on 16 vCPUs (AMD EPYC, Intel Xeon).", "HSE06 single point, 4 runs (162 atoms): 420 to 1,134 s each on 16 vCPUs (AMD EPYC, Intel Xeon)."]}